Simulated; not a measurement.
{"material": "amorphous Sc₀.₆Hf₀.₄O₁.₇ on 4H-SiC", "family": "amorphous insulators on GaN and silicon carbide", "design": {"channel": "4H-SiC", "host": "Sc", "guest": "Hf", "share": 0.4, "nitrogen": 0}, "what": "one periodic stack of amorphous Sc₀.₆Hf₀.₄O₁.₇ and 4H-SiC(0001), with two interfaces", "formula": "Hf15Sc22C120H24O75Si120", "method": "Quenched from the melt with the learned potential PET-MAD, and partly relaxed in r²SCAN with the channel's inner planes held. The barriers use this stack's line-up, HSE06 edges for the channel, and dielectric-dependent PBE0 edges for the vibrating glass. The channel is two mirrored halves, whose backs are capped with hydrogen and face each other across a gap.", "check_against_measurements": {"summary": "Barriers for holes were compared with 18 photoemission values from three groups, mostly of simple oxides on GaN. A change of insulator within one group's values was 0.63 eV off, against 1.03 eV for predicting no change, but among the metal oxides alone it was hardly better than predicting no change. Barriers for electrons failed the same check (1.6 eV off, no better than no change), and oxynitrides, the interface's own dipole and the other properties are unchecked.", "properties": {"barrier for holes": {"bar": "missed, with an error in a change of 0.63 eV, where 0.5 was allowed and predicting no change gives 1.03", "least_change_taken_as_resolved": "0.65 eV"}}, "failed": {"barrier for electrons": "an error in a change of 1.63 eV, against a bar of 0.50 and 1.60 for predicting no change"}}, "known_limit": "Against 12 measured cases on GaN and SiC, ten of this method's conduction edges were within about 0.8 eV, as often high as low. MgO's was about 3 eV too low, and that of an oxide of Al and Ti 1.5 eV too high. So a change in the barrier for electrons between insulators was no better than predicting none.", "caveats": ["By our own rule, a cell is partly crystallised if its cations' strongest Bragg peak is over half a perfect crystal's. Glassy ones have 0.15 to 0.4 of it, and some lie between.", "The hybrid's gaps of these glasses can miss those of real films by about 2 eV either way. Silica's is 9.9 eV against a measured 8.9 (Afanas'ev and Stesmans, 2000), and MgO's barriers on GaN are 2.3 eV for holes and 0.1 for electrons, against a measured 1.2 and 2.8 (Supardan and colleagues, 2019)."], "quench_ps": 13.8, "partly_crystallised": false, "strongest_bragg_peak_of_the_cations": 0.342, "barriers_ev": {"electrons": 0.631, "holes": 2.335}, "r2scan_gap_at_one_k_point_ev": 2.598, "largest_force_left_ev_angstrom": 0.054, "structure_from_learned_potential": {"lattice_angstrom": [[9.228, 5.328, 0.0], [-9.228, 5.328, 0.0], [0.0, 0.0, 43.57]], "sites_fractional": [["Si", 0.9979, 0.5014, 0.6297], ["Si", 0.1649, 0.8339, 0.6298], ["Si", 0.0009, 0.0036, 0.6283], ["Si", 0.1675, 0.3371, 0.6295], ["Si", 0.3318, 0.6701, 0.629], ["Si", 0.3307, 0.1653, 0.6291], ["Si", 0.497, 0.5039, 0.6281], ["Si", 0.6693, 0.8387, 0.6285], ["Si", 0.4964, 0.0017, 0.6289], ["Si", 0.6649, 0.3356, 0.629], ["Si", 0.8306, 0.6656, 0.6288], ["Si", 0.8317, 0.1677, 0.6286], ["C", 0.1646, 0.6675, 0.6148], ["C", 0.3311, 0.0004, 0.6141], ["C", 0.1673, 0.1699, 0.6147], ["C", 0.3323, 0.5032, 0.6141], ["C", 0.5004, 0.8364, 0.6152], ["C", 0.4982, 0.3357, 0.6153], ["C", 0.6652, 0.669, 0.6146], ["C", 0.8336, 0.003, 0.6139], ["C", 0.6649, 0.1688, 0.6149], ["C", 0.8309, 0.5003, 0.6144], ["C", 0.9976, 0.8335, 0.6153], ["C", 0.999, 0.3342, 0.6153], ["Si", 0.1662, 0.6668, 0.5715], ["Si", 0.3327, 0.9998, 0.5713], ["Si", 0.1669, 0.1674, 0.5714], ["Si", 0.333, 0.5004, 0.571], ["Si", 0.4999, 0.8339, 0.5714], ["Si", 0.4997, 0.3337, 0.5714], ["Si", 0.6664, 0.667, 0.5711], ["Si", 0.8333, 0.0006, 0.5709], ["Si", 0.6664, 0.1672, 0.5713], ["Si", 0.833, 0.5, 0.5712], ["Si", 0.9997, 0.8332, 0.5716], ["Si", 0.9999, 0.3335, 0.5716], ["C", 0.1667, 0.5, 0.5569], ["C", 0.3333, 0.8333, 0.5569], ["C", 0.1667, 1.0, 0.5569], ["C", 0.3333, 0.3333, 0.5569], ["C", 0.5, 0.6667, 0.5569], ["C", 0.5, 0.1667, 0.5569], ["C", 0.6667, 0.5, 0.5569], ["C", 0.8333, 0.8333, 0.5569], ["C", 0.6667, 1.0, 0.5569], ["C", 0.8333, 0.3333, 0.5569], ["C", 0.0, 0.6667, 0.5569], ["C", 0.0, 0.1667, 0.5569], ["Si", 0.1667, 0.5, 0.5134], ["Si", 0.3333, 0.8333, 0.5134], ["Si", 0.1667, 1.0, 0.5134], ["Si", 0.3333, 0.3333, 0.5134], ["Si", 0.5, 0.6667, 0.5134], ["Si", 0.5, 0.1667, 0.5134], ["Si", 0.6667, 0.5, 0.5134], ["Si", 0.8333, 0.8333, 0.5134], ["Si", 0.6667, 1.0, 0.5134], ["Si", 0.8333, 0.3333, 0.5134], ["Si", 0.0, 0.6667, 0.5134], ["Si", 0.0, 0.1667, 0.5134], ["C", 0.1667, 0.6667, 0.4989], ["C", 0.3333, 0.0, 0.4989], ["C", 0.1667, 0.1667, 0.4989], ["C", 0.3333, 0.5, 0.4989], ["C", 0.5, 0.8333, 0.4989], ["C", 0.5, 0.3333, 0.4989], ["C", 0.6667, 0.6667, 0.4989], ["C", 0.8333, 0.0, 0.4989], ["C", 0.6667, 0.1667, 0.4989], ["C", 0.8333, 0.5, 0.4989], ["C", 0.0, 0.8333, 0.4989], ["C", 0.0, 0.3333, 0.4989], ["Si", 0.1667, 0.6667, 0.4556], ["Si", 0.3333, 0.0, 0.4556], ["Si", 0.1667, 0.1667, 0.4556], ["Si", 0.3333, 0.5, 0.4556], ["Si", 0.5, 0.8333, 0.4556], ["Si", 0.5, 0.3333, 0.4556], ["Si", 0.6667, 0.6667, 0.4556], ["Si", 0.8333, 0.0, 0.4556], ["Si", 0.6667, 0.1667, 0.4556], ["Si", 0.8333, 0.5, 0.4556], ["Si", 0.0, 0.8333, 0.4556], ["Si", 0.0, 0.3333, 0.4556], ["C", 1.0, 0.5, 0.4413], ["C", 0.1667, 0.8333, 0.4413], ["C", 0.0, 0.0, 0.4413], ["C", 0.1667, 0.3333, 0.4413], ["C", 0.3333, 0.6667, 0.4413], ["C", 0.3333, 0.1667, 0.4413], ["C", 0.5, 0.5, 0.4413], ["C", 0.6667, 0.8333, 0.4413], ["C", 0.5, 1.0, 0.4413], ["C", 0.6667, 0.3333, 0.4413], ["C", 0.8333, 0.6667, 0.4413], ["C", 0.8333, 0.1667, 0.4413], ["Si", 1.0, 0.5, 0.3978], ["Si", 0.1667, 0.8333, 0.3978], ["Si", 0.0, 0.0, 0.3978], ["Si", 0.1667, 0.3333, 0.3978], ["Si", 0.3333, 0.6667, 0.3978], ["Si", 0.3333, 0.1667, 0.3978], ["Si", 0.5, 0.5, 0.3978], ["Si", 0.6667, 0.8333, 0.3978], ["Si", 0.5, 1.0, 0.3978], ["Si", 0.6667, 0.3333, 0.3978], ["Si", 0.8333, 0.6667, 0.3978], ["Si", 0.8333, 0.1667, 0.3978], ["C", 0.1667, 0.6667, 0.3833], ["C", 0.3333, 0.0, 0.3833], ["C", 0.1667, 0.1667, 0.3833], ["C", 0.3333, 0.5, 0.3833], ["C", 0.5, 0.8333, 0.3833], ["C", 0.5, 0.3333, 0.3833], ["C", 0.6667, 0.6667, 0.3833], ["C", 0.8333, 0.0, 0.3833], ["C", 0.6667, 0.1667, 0.3833], ["C", 0.8333, 0.5, 0.3833], ["C", 0.0, 0.8333, 0.3833], ["C", 0.0, 0.3333, 0.3833], ["H", 0.1667, 0.6667, 0.3588], ["H", 0.3333, 0.0, 0.3588], ["H", 0.1667, 0.1667, 0.3588], ["H", 0.3333, 0.5, 0.3588], ["H", 0.5, 0.8333, 0.3588], ["H", 0.5, 0.3333, 0.3588], ["H", 0.6667, 0.6667, 0.3588], ["H", 0.8333, 0.0, 0.3588], ["H", 0.6667, 0.1667, 0.3588], ["H", 0.8333, 0.5, 0.3588], ["H", 0.0, 0.8333, 0.3588], ["H", 0.0, 0.3333, 0.3588], ["Si", 0.9978, 0.5007, 0.9982], ["Si", 0.1669, 0.8341, 0.9992], ["Si", 0.9978, 0.9983, 0.9998], ["Si", 0.1672, 0.3368, 0.0003], ["Si", 0.3317, 0.6695, 0.0005], ["Si", 0.3299, 0.1661, 0.9986], ["Si", 0.499, 0.5038, 0.9986], ["Si", 0.6675, 0.8355, 0.9994], ["Si", 0.4981, 0.0009, 0.9998], ["Si", 0.6668, 0.3301, 0.9987], ["Si", 0.8298, 0.6633, 0.9997], ["Si", 0.8376, 0.1671, 0.0004], ["C", 0.1642, 0.6674, 0.014], ["C", 0.3321, 0.0012, 0.014], ["C", 0.1649, 0.1672, 0.0138], ["C", 0.3337, 0.502, 0.0145], ["C", 0.5, 0.8354, 0.014], ["C", 0.4989, 0.3339, 0.0121], ["C", 0.6658, 0.6668, 0.014], ["C", 0.8339, 0.9995, 0.0148], ["C", 0.6669, 0.1654, 0.0141], ["C", 0.8307, 0.4984, 0.0139], ["C", 0.9982, 0.8312, 0.0136], ["C", 0.0013, 0.3364, 0.0141], ["Si", 0.1659, 0.6667, 0.0574], ["Si", 0.3331, 0.0002, 0.0576], ["Si", 0.1663, 0.1667, 0.0575], ["Si", 0.3336, 0.5004, 0.0577], ["Si", 0.5002, 0.834, 0.0576], ["Si", 0.4999, 0.3336, 0.0568], ["Si", 0.6665, 0.6664, 0.0575], ["Si", 0.8335, 0.9998, 0.0578], ["Si", 0.6667, 0.1665, 0.0575], ["Si", 0.8328, 0.4996, 0.0574], ["Si", 0.9995, 0.8327, 0.0575], ["Si", 0.0004, 0.3343, 0.0575], ["C", 0.1667, 0.5, 0.0721], ["C", 0.3333, 0.8333, 0.0721], ["C", 0.1667, 1.0, 0.0721], ["C", 0.3333, 0.3333, 0.0721], ["C", 0.5, 0.6667, 0.0721], ["C", 0.5, 0.1667, 0.0721], ["C", 0.6667, 0.5, 0.0721], ["C", 0.8333, 0.8333, 0.0721], ["C", 0.6667, 1.0, 0.0721], ["C", 0.8333, 0.3333, 0.0721], ["C", 0.0, 0.6667, 0.0721], ["C", 0.0, 0.1667, 0.0721], ["Si", 0.1667, 0.5, 0.1156], ["Si", 0.3333, 0.8333, 0.1156], ["Si", 0.1667, 1.0, 0.1156], ["Si", 0.3333, 0.3333, 0.1156], ["Si", 0.5, 0.6667, 0.1156], ["Si", 0.5, 0.1667, 0.1156], ["Si", 0.6667, 0.5, 0.1156], ["Si", 0.8333, 0.8333, 0.1156], ["Si", 0.6667, 1.0, 0.1156], ["Si", 0.8333, 0.3333, 0.1156], ["Si", 0.0, 0.6667, 0.1156], ["Si", 0.0, 0.1667, 0.1156], ["C", 0.1667, 0.6667, 0.1301], ["C", 0.3333, 0.0, 0.1301], ["C", 0.1667, 0.1667, 0.1301], ["C", 0.3333, 0.5, 0.1301], ["C", 0.5, 0.8333, 0.1301], ["C", 0.5, 0.3333, 0.1301], ["C", 0.6667, 0.6667, 0.1301], ["C", 0.8333, 0.0, 0.1301], ["C", 0.6667, 0.1667, 0.1301], ["C", 0.8333, 0.5, 0.1301], ["C", 0.0, 0.8333, 0.1301], ["C", 0.0, 0.3333, 0.1301], ["Si", 0.1667, 0.6667, 0.1734], ["Si", 0.3333, 0.0, 0.1734], ["Si", 0.1667, 0.1667, 0.1734], ["Si", 0.3333, 0.5, 0.1734], ["Si", 0.5, 0.8333, 0.1734], ["Si", 0.5, 0.3333, 0.1734], ["Si", 0.6667, 0.6667, 0.1734], ["Si", 0.8333, 0.0, 0.1734], ["Si", 0.6667, 0.1667, 0.1734], ["Si", 0.8333, 0.5, 0.1734], ["Si", 0.0, 0.8333, 0.1734], ["Si", 0.0, 0.3333, 0.1734], ["C", 1.0, 0.5, 0.1877], ["C", 0.1667, 0.8333, 0.1877], ["C", 0.0, 0.0, 0.1877], ["C", 0.1667, 0.3333, 0.1877], ["C", 0.3333, 0.6667, 0.1877], ["C", 0.3333, 0.1667, 0.1877], ["C", 0.5, 0.5, 0.1877], ["C", 0.6667, 0.8333, 0.1877], ["C", 0.5, 1.0, 0.1877], ["C", 0.6667, 0.3333, 0.1877], ["C", 0.8333, 0.6667, 0.1877], ["C", 0.8333, 0.1667, 0.1877], ["Si", 1.0, 0.5, 0.2312], ["Si", 0.1667, 0.8333, 0.2312], ["Si", 0.0, 0.0, 0.2312], ["Si", 0.1667, 0.3333, 0.2312], ["Si", 0.3333, 0.6667, 0.2312], ["Si", 0.3333, 0.1667, 0.2312], ["Si", 0.5, 0.5, 0.2312], ["Si", 0.6667, 0.8333, 0.2312], ["Si", 0.5, 1.0, 0.2312], ["Si", 0.6667, 0.3333, 0.2312], ["Si", 0.8333, 0.6667, 0.2312], ["Si", 0.8333, 0.1667, 0.2312], ["C", 0.1667, 0.6667, 0.2456], ["C", 0.3333, 0.0, 0.2456], ["C", 0.1667, 0.1667, 0.2456], ["C", 0.3333, 0.5, 0.2456], ["C", 0.5, 0.8333, 0.2456], ["C", 0.5, 0.3333, 0.2456], ["C", 0.6667, 0.6667, 0.2456], ["C", 0.8333, 0.0, 0.2456], ["C", 0.6667, 0.1667, 0.2456], ["C", 0.8333, 0.5, 0.2456], ["C", 0.0, 0.8333, 0.2456], ["C", 0.0, 0.3333, 0.2456], ["H", 0.1667, 0.6667, 0.2702], ["H", 0.3333, 0.0, 0.2702], ["H", 0.1667, 0.1667, 0.2702], ["H", 0.3333, 0.5, 0.2702], ["H", 0.5, 0.8333, 0.2702], ["H", 0.5, 0.3333, 0.2702], ["H", 0.6667, 0.6667, 0.2702], ["H", 0.8333, 0.0, 0.2702], ["H", 0.6667, 0.1667, 0.2702], ["H", 0.8333, 0.5, 0.2702], ["H", 0.0, 0.8333, 0.2702], ["H", 0.0, 0.3333, 0.2702], ["Sc", 0.8289, 0.4646, 0.9322], ["Sc", 0.1596, 0.6879, 0.8804], ["O", 0.6605, 0.3334, 0.6678], ["O", 0.7235, 0.9905, 0.7827], ["Sc", 0.6672, 0.6913, 0.934], ["O", 0.495, 0.5118, 0.6672], ["O", 0.3384, 0.4517, 0.7829], ["O", 0.3383, 0.3648, 0.7233], ["Sc", 0.3374, 0.0071, 0.9326], ["Sc", 0.4706, 0.3246, 0.6942], ["Sc", 0.8211, 0.6459, 0.875], ["O", 0.0977, 0.7614, 0.7792], ["Sc", 0.8474, 0.4983, 0.6963], ["Hf", 0.4103, 0.6177, 0.817], ["Hf", 0.1679, 0.3038, 0.7558], ["O", 0.6677, 0.5125, 0.9042], ["O", 0.5043, 0.6658, 0.7221], ["O", 0.9754, 0.65, 0.9038], ["Sc", 0.3156, 0.9636, 0.697], ["O", 0.4829, 0.2617, 0.8406], ["O", 0.977, 0.6509, 0.7268], ["O", 0.673, 0.8353, 0.9624], ["O", 0.1416, 0.9918, 0.9093], ["O", 0.3446, 0.8607, 0.8999], ["Hf", 0.8743, 0.0313, 0.696], ["O", 0.8608, 0.0371, 0.8474], ["O", 0.9037, 0.8144, 0.8425], ["O", 0.5899, 0.7802, 0.8422], ["O", 0.8483, 0.8169, 0.9031], ["O", 0.493, 0.009, 0.9615], ["O", 0.6753, 0.3189, 0.9611], ["O", 0.7704, 0.2419, 0.8257], ["Sc", 0.4842, 0.3632, 0.8838], ["O", 0.1812, 0.3551, 0.6668], ["O", 0.0353, 0.612, 0.8379], ["O", 0.5058, 0.3323, 0.779], ["O", 0.4938, 0.0076, 0.6667], ["O", 0.4968, 0.5224, 0.9605], ["O", 0.4405, 0.1664, 0.9002], ["Hf", 0.3873, 0.117, 0.7622], ["O", 0.8733, 0.4781, 0.7876], ["Sc", 0.521, 0.5126, 0.758], ["Hf", 0.0055, 0.8343, 0.7455], ["Hf", 0.2411, 0.7869, 0.8133], ["O", 0.2009, 0.9921, 0.7329], ["O", 0.8451, 0.8433, 0.7175], ["O", 0.9813, 0.3547, 0.8645], ["Sc", 0.6515, 0.1569, 0.6945], ["O", 0.2227, 0.1673, 0.7768], ["O", 0.3338, 0.6685, 0.6664], ["O", 0.7355, 0.5303, 0.8348], ["Sc", 0.9998, 0.8228, 0.9357], ["O", 0.315, 0.1563, 0.9608], ["O", 0.9848, 0.1552, 0.7313], ["Hf", 0.3242, 0.5274, 0.9344], ["O", 0.6776, 0.9997, 0.9021], ["O", 0.3916, 0.8941, 0.7327], ["O", 0.1699, 0.4867, 0.7305], ["Sc", 0.5786, 0.0233, 0.8087], ["O", 0.5004, 0.6744, 0.9084], ["Hf", 0.3007, 0.5155, 0.6961], ["Sc", 0.5271, 0.844, 0.749], ["O", 0.7728, 0.2851, 0.9053], ["O", 0.9864, 0.5011, 0.9611], ["O", 0.8802, 0.8084, 0.7814], ["O", 0.2031, 0.5262, 0.8985], ["O", 0.4831, 0.1714, 0.718], ["O", 0.3232, 0.7051, 0.8485], ["Sc", 0.765, 0.8601, 0.8135], ["O", 0.588, 0.6766, 0.7875], ["O", 0.8119, 0.648, 0.6666], ["O", 0.171, 0.8442, 0.9611], ["O", 0.0032, 0.9937, 0.9619], ["O", 0.436, 0.8135, 0.7932], ["O", 0.3364, 0.1626, 0.6666], ["Sc", 0.3715, 0.0588, 0.8609], ["O", 0.8465, 0.1647, 0.9634], ["O", 0.6959, 0.0218, 0.7216], ["O", 0.8185, 0.1525, 0.6667], ["Hf", 0.9989, 0.4131, 0.8201], ["O", 0.995, 0.3217, 0.7754], ["Sc", 0.3167, 0.2841, 0.8177], ["O", 0.6888, 0.8444, 0.6666], ["Hf", 0.5075, 0.8324, 0.8808], ["O", 0.614, 0.1622, 0.7729], ["O", 0.0007, 0.0176, 0.6654], ["O", 0.9837, 0.4989, 0.6665], ["Hf", 0.0031, 0.9928, 0.8719], ["O", 0.1799, 0.3447, 0.962], ["Hf", 0.6743, 0.6812, 0.695], ["Sc", 0.9119, 0.6712, 0.81], ["O", 0.3686, 0.0114, 0.8025], ["O", 0.8243, 0.6585, 0.9607], ["Hf", 0.1699, 0.3482, 0.8727], ["O", 0.196, 0.8702, 0.8509], ["O", 0.8104, 0.3182, 0.7221], ["O", 0.3086, 0.3472, 0.9079], ["O", 0.0214, 0.1665, 0.8974], ["Hf", 0.7887, 0.1648, 0.87], ["Sc", 0.1494, 0.1678, 0.9356], ["Sc", 0.6864, 0.1308, 0.9384], ["O", 0.3241, 0.6671, 0.9632], ["Hf", 0.8033, 0.1806, 0.7561], ["O", 0.1846, 0.5819, 0.7952], ["Sc", 0.053, 0.5537, 0.7579], ["Sc", 0.6613, 0.3501, 0.8102], ["O", 0.196, 0.1473, 0.8532], ["O", 0.6475, 0.5057, 0.7185], ["O", 0.1502, 0.3488, 0.8259], ["O", 0.1712, 0.8404, 0.6667], ["O", 0.5527, 0.0263, 0.8543], ["O", 0.3972, 0.4613, 0.8494]]}, "structure_after_r2scan": {"lattice_angstrom": [[9.228, 5.328, 0.0], [-9.228, 5.328, 0.0], [0.0, 0.0, 43.57]], "sites_fractional": [["Si", 0.9997, 0.5, 0.6298], ["Si", 0.1661, 0.8323, 0.63], ["Si", 0.0027, 0.0023, 0.6284], ["Si", 0.1686, 0.3353, 0.6297], ["Si", 0.3331, 0.6685, 0.6293], ["Si", 0.3316, 0.1632, 0.6293], ["Si", 0.4981, 0.5026, 0.6283], ["Si", 0.6707, 0.8371, 0.6288], ["Si", 0.4979, 0.9997, 0.6291], ["Si", 0.6669, 0.3342, 0.629], ["Si", 0.8323, 0.6644, 0.6289], ["Si", 0.8336, 0.166, 0.6288], ["C", 0.1663, 0.6664, 0.615], ["C", 0.3324, 0.9989, 0.6144], ["C", 0.1688, 0.1687, 0.6148], ["C", 0.3333, 0.5019, 0.6144], ["C", 0.5018, 0.8348, 0.6155], ["C", 0.4994, 0.3344, 0.6157], ["C", 0.6666, 0.6677, 0.6149], ["C", 0.835, 0.0015, 0.6141], ["C", 0.6664, 0.1672, 0.6152], ["C", 0.8327, 0.4993, 0.6146], ["C", 0.999, 0.8325, 0.6154], ["C", 0.0004, 0.333, 0.6154], ["Si", 0.1665, 0.6665, 0.5716], ["Si", 0.3329, 0.9995, 0.5713], ["Si", 0.1672, 0.1672, 0.5714], ["Si", 0.3331, 0.5002, 0.5712], ["Si", 0.5002, 0.8335, 0.5715], ["Si", 0.4998, 0.3335, 0.5715], ["Si", 0.6665, 0.6668, 0.5712], ["Si", 0.8335, 0.0003, 0.571], ["Si", 0.6666, 0.1668, 0.5714], ["Si", 0.8332, 0.4998, 0.5713], ["Si", 0.9998, 0.8329, 0.5716], ["Si", 0.0002, 0.3332, 0.5716], ["C", 0.1667, 0.5, 0.5569], ["C", 0.3333, 0.8333, 0.5569], ["C", 0.1667, 1.0, 0.5569], ["C", 0.3333, 0.3333, 0.5569], ["C", 0.5, 0.6667, 0.5569], ["C", 0.5, 0.1667, 0.5569], ["C", 0.6667, 0.5, 0.5569], ["C", 0.8333, 0.8333, 0.5569], ["C", 0.6667, 1.0, 0.5569], ["C", 0.8333, 0.3333, 0.5569], ["C", 0.0, 0.6667, 0.5569], ["C", 0.0, 0.1667, 0.5569], ["Si", 0.1667, 0.5, 0.5134], ["Si", 0.3333, 0.8333, 0.5134], ["Si", 0.1667, 1.0, 0.5134], ["Si", 0.3333, 0.3333, 0.5134], ["Si", 0.5, 0.6667, 0.5134], ["Si", 0.5, 0.1667, 0.5134], ["Si", 0.6667, 0.5, 0.5134], ["Si", 0.8333, 0.8333, 0.5134], ["Si", 0.6667, 1.0, 0.5134], ["Si", 0.8333, 0.3333, 0.5134], ["Si", 0.0, 0.6667, 0.5134], ["Si", 0.0, 0.1667, 0.5134], ["C", 0.1667, 0.6667, 0.4989], ["C", 0.3333, 0.0, 0.4989], ["C", 0.1667, 0.1667, 0.4989], ["C", 0.3333, 0.5, 0.4989], ["C", 0.5, 0.8333, 0.4989], ["C", 0.5, 0.3333, 0.4989], ["C", 0.6667, 0.6667, 0.4989], ["C", 0.8333, 0.0, 0.4989], ["C", 0.6667, 0.1667, 0.4989], ["C", 0.8333, 0.5, 0.4989], ["C", 0.0, 0.8333, 0.4989], ["C", 0.0, 0.3333, 0.4989], ["Si", 0.1667, 0.6667, 0.4556], ["Si", 0.3333, 0.0, 0.4556], ["Si", 0.1667, 0.1667, 0.4556], ["Si", 0.3333, 0.5, 0.4556], ["Si", 0.5, 0.8333, 0.4556], ["Si", 0.5, 0.3333, 0.4556], ["Si", 0.6667, 0.6667, 0.4556], ["Si", 0.8333, 0.0, 0.4556], ["Si", 0.6667, 0.1667, 0.4556], ["Si", 0.8333, 0.5, 0.4556], ["Si", 0.0, 0.8333, 0.4556], ["Si", 0.0, 0.3333, 0.4556], ["C", 1.0, 0.5, 0.4413], ["C", 0.1667, 0.8333, 0.4413], ["C", 0.0, 0.0, 0.4413], ["C", 0.1667, 0.3333, 0.4413], ["C", 0.3333, 0.6667, 0.4413], ["C", 0.3333, 0.1667, 0.4413], ["C", 0.5, 0.5, 0.4413], ["C", 0.6667, 0.8333, 0.4413], ["C", 0.5, 1.0, 0.4413], ["C", 0.6667, 0.3333, 0.4413], ["C", 0.8333, 0.6667, 0.4413], ["C", 0.8333, 0.1667, 0.4413], ["Si", 1.0, 0.5, 0.3978], ["Si", 0.1667, 0.8333, 0.3978], ["Si", 0.0, 0.0, 0.3978], ["Si", 0.1667, 0.3333, 0.3978], ["Si", 0.3333, 0.6667, 0.3978], ["Si", 0.3333, 0.1667, 0.3978], ["Si", 0.5, 0.5, 0.3978], ["Si", 0.6667, 0.8333, 0.3978], ["Si", 0.5, 1.0, 0.3978], ["Si", 0.6667, 0.3333, 0.3978], ["Si", 0.8333, 0.6667, 0.3978], ["Si", 0.8333, 0.1667, 0.3978], ["C", 0.1667, 0.6667, 0.3833], ["C", 0.3333, 0.0, 0.3833], ["C", 0.1667, 0.1667, 0.3833], ["C", 0.3333, 0.5, 0.3833], ["C", 0.5, 0.8333, 0.3833], ["C", 0.5, 0.3333, 0.3833], ["C", 0.6667, 0.6667, 0.3833], ["C", 0.8333, 0.0, 0.3833], ["C", 0.6667, 0.1667, 0.3833], ["C", 0.8333, 0.5, 0.3833], ["C", 0.0, 0.8333, 0.3833], ["C", 0.0, 0.3333, 0.3833], ["H", 0.1667, 0.6667, 0.3588], ["H", 0.3333, 0.0, 0.3588], ["H", 0.1667, 0.1667, 0.3588], ["H", 0.3333, 0.5, 0.3588], ["H", 0.5, 0.8333, 0.3588], ["H", 0.5, 0.3333, 0.3588], ["H", 0.6667, 0.6667, 0.3588], ["H", 0.8333, 0.0, 0.3588], ["H", 0.6667, 0.1667, 0.3588], ["H", 0.8333, 0.5, 0.3588], ["H", 0.0, 0.8333, 0.3588], ["H", 0.0, 0.3333, 0.3588], ["Si", 0.9981, 0.4993, 0.9987], ["Si", 0.1674, 0.8325, 0.9998], ["Si", 0.9978, 0.9969, 0.0], ["Si", 0.1673, 0.335, 0.0005], ["Si", 0.3314, 0.6674, 0.0006], ["Si", 0.3304, 0.1647, 0.9989], ["Si", 0.4994, 0.5025, 0.999], ["Si", 0.6677, 0.8342, 0.9997], ["Si", 0.4986, 0.9994, 0.0002], ["Si", 0.6671, 0.3289, 0.9989], ["Si", 0.8301, 0.6622, 0.0001], ["Si", 0.8373, 0.1657, 0.0007], ["C", 0.1646, 0.666, 0.0142], ["C", 0.3325, 0.0, 0.0142], ["C", 0.1652, 0.166, 0.0139], ["C", 0.3337, 0.5006, 0.0146], ["C", 0.4998, 0.8336, 0.014], ["C", 0.4995, 0.3329, 0.0121], ["C", 0.6661, 0.6658, 0.0142], ["C", 0.8341, 0.9985, 0.0149], ["C", 0.6671, 0.1643, 0.0144], ["C", 0.831, 0.4973, 0.0141], ["C", 0.9986, 0.8301, 0.0138], ["C", 0.0015, 0.3351, 0.0142], ["Si", 0.1659, 0.6664, 0.0575], ["Si", 0.3331, 1.0, 0.0576], ["Si", 0.1662, 0.1665, 0.0575], ["Si", 0.3335, 0.5, 0.0577], ["Si", 0.5001, 0.8336, 0.0575], ["Si", 0.4999, 0.3334, 0.0568], ["Si", 0.6665, 0.6662, 0.0576], ["Si", 0.8335, 0.9995, 0.0578], ["Si", 0.6667, 0.1662, 0.0576], ["Si", 0.8328, 0.4994, 0.0574], ["Si", 0.9995, 0.8324, 0.0575], ["Si", 0.0004, 0.334, 0.0576], ["C", 0.1667, 0.5, 0.0721], ["C", 0.3333, 0.8333, 0.0721], ["C", 0.1667, 1.0, 0.0721], ["C", 0.3333, 0.3333, 0.0721], ["C", 0.5, 0.6667, 0.0721], ["C", 0.5, 0.1667, 0.0721], ["C", 0.6667, 0.5, 0.0721], ["C", 0.8333, 0.8333, 0.0721], ["C", 0.6667, 1.0, 0.0721], ["C", 0.8333, 0.3333, 0.0721], ["C", 0.0, 0.6667, 0.0721], ["C", 0.0, 0.1667, 0.0721], ["Si", 0.1667, 0.5, 0.1156], ["Si", 0.3333, 0.8333, 0.1156], ["Si", 0.1667, 1.0, 0.1156], ["Si", 0.3333, 0.3333, 0.1156], ["Si", 0.5, 0.6667, 0.1156], ["Si", 0.5, 0.1667, 0.1156], ["Si", 0.6667, 0.5, 0.1156], ["Si", 0.8333, 0.8333, 0.1156], ["Si", 0.6667, 1.0, 0.1156], ["Si", 0.8333, 0.3333, 0.1156], ["Si", 0.0, 0.6667, 0.1156], ["Si", 0.0, 0.1667, 0.1156], ["C", 0.1667, 0.6667, 0.1301], ["C", 0.3333, 0.0, 0.1301], ["C", 0.1667, 0.1667, 0.1301], ["C", 0.3333, 0.5, 0.1301], ["C", 0.5, 0.8333, 0.1301], ["C", 0.5, 0.3333, 0.1301], ["C", 0.6667, 0.6667, 0.1301], ["C", 0.8333, 0.0, 0.1301], ["C", 0.6667, 0.1667, 0.1301], ["C", 0.8333, 0.5, 0.1301], ["C", 0.0, 0.8333, 0.1301], ["C", 0.0, 0.3333, 0.1301], ["Si", 0.1667, 0.6667, 0.1734], ["Si", 0.3333, 0.0, 0.1734], ["Si", 0.1667, 0.1667, 0.1734], ["Si", 0.3333, 0.5, 0.1734], ["Si", 0.5, 0.8333, 0.1734], ["Si", 0.5, 0.3333, 0.1734], ["Si", 0.6667, 0.6667, 0.1734], ["Si", 0.8333, 0.0, 0.1734], ["Si", 0.6667, 0.1667, 0.1734], ["Si", 0.8333, 0.5, 0.1734], ["Si", 0.0, 0.8333, 0.1734], ["Si", 0.0, 0.3333, 0.1734], ["C", 1.0, 0.5, 0.1877], ["C", 0.1667, 0.8333, 0.1877], ["C", 0.0, 0.0, 0.1877], ["C", 0.1667, 0.3333, 0.1877], ["C", 0.3333, 0.6667, 0.1877], ["C", 0.3333, 0.1667, 0.1877], ["C", 0.5, 0.5, 0.1877], ["C", 0.6667, 0.8333, 0.1877], ["C", 0.5, 1.0, 0.1877], ["C", 0.6667, 0.3333, 0.1877], ["C", 0.8333, 0.6667, 0.1877], ["C", 0.8333, 0.1667, 0.1877], ["Si", 1.0, 0.5, 0.2312], ["Si", 0.1667, 0.8333, 0.2312], ["Si", 0.0, 0.0, 0.2312], ["Si", 0.1667, 0.3333, 0.2312], ["Si", 0.3333, 0.6667, 0.2312], ["Si", 0.3333, 0.1667, 0.2312], ["Si", 0.5, 0.5, 0.2312], ["Si", 0.6667, 0.8333, 0.2312], ["Si", 0.5, 1.0, 0.2312], ["Si", 0.6667, 0.3333, 0.2312], ["Si", 0.8333, 0.6667, 0.2312], ["Si", 0.8333, 0.1667, 0.2312], ["C", 0.1667, 0.6667, 0.2456], ["C", 0.3333, 0.0, 0.2456], ["C", 0.1667, 0.1667, 0.2456], ["C", 0.3333, 0.5, 0.2456], ["C", 0.5, 0.8333, 0.2456], ["C", 0.5, 0.3333, 0.2456], ["C", 0.6667, 0.6667, 0.2456], ["C", 0.8333, 0.0, 0.2456], ["C", 0.6667, 0.1667, 0.2456], ["C", 0.8333, 0.5, 0.2456], ["C", 0.0, 0.8333, 0.2456], ["C", 0.0, 0.3333, 0.2456], ["H", 0.1667, 0.6667, 0.2702], ["H", 0.3333, 0.0, 0.2702], ["H", 0.1667, 0.1667, 0.2702], ["H", 0.3333, 0.5, 0.2702], ["H", 0.5, 0.8333, 0.2702], ["H", 0.5, 0.3333, 0.2702], ["H", 0.6667, 0.6667, 0.2702], ["H", 0.8333, 0.0, 0.2702], ["H", 0.6667, 0.1667, 0.2702], ["H", 0.8333, 0.5, 0.2702], ["H", 0.0, 0.8333, 0.2702], ["H", 0.0, 0.3333, 0.2702], ["Sc", 0.8307, 0.4594, 0.9325], ["Sc", 0.1629, 0.6827, 0.8804], ["O", 0.6636, 0.3318, 0.6679], ["O", 0.7277, 0.986, 0.7825], ["Sc", 0.6696, 0.6902, 0.9345], ["O", 0.4965, 0.5098, 0.6676], ["O", 0.3416, 0.4459, 0.7832], ["O", 0.3432, 0.3624, 0.7233], ["Sc", 0.3376, 0.0018, 0.9332], ["Sc", 0.4756, 0.3241, 0.6939], ["Sc", 0.8233, 0.6409, 0.8753], ["O", 0.1017, 0.7566, 0.7792], ["Sc", 0.8506, 0.4967, 0.696], ["Hf", 0.416, 0.612, 0.8172], ["Hf", 0.1727, 0.2978, 0.7555], ["O", 0.67, 0.5085, 0.9046], ["O", 0.5072, 0.6639, 0.7227], ["O", 0.9785, 0.6469, 0.9039], ["Sc", 0.3175, 0.9671, 0.696], ["O", 0.4871, 0.2567, 0.8412], ["O", 0.9787, 0.6451, 0.7274], ["O", 0.6742, 0.8336, 0.9627], ["O", 0.144, 0.9875, 0.9098], ["O", 0.3481, 0.8573, 0.8999], ["Hf", 0.878, 0.028, 0.6957], ["O", 0.8636, 0.0312, 0.8475], ["O", 0.9084, 0.8091, 0.8427], ["O", 0.5953, 0.7745, 0.8427], ["O", 0.8512, 0.813, 0.9031], ["O", 0.4946, 0.0071, 0.962], ["O", 0.6767, 0.3166, 0.9614], ["O", 0.7737, 0.2369, 0.8262], ["Sc", 0.4863, 0.3579, 0.8843], ["O", 0.1832, 0.3506, 0.6671], ["O", 0.0404, 0.6074, 0.8381], ["O", 0.5083, 0.3253, 0.7792], ["O", 0.4962, 0.0052, 0.667], ["O", 0.4983, 0.521, 0.9609], ["O", 0.4441, 0.1614, 0.9009], ["Hf", 0.3931, 0.1072, 0.7615], ["O", 0.8782, 0.4726, 0.7881], ["Sc", 0.5241, 0.5059, 0.7581], ["Hf", 0.0083, 0.8289, 0.7454], ["Hf", 0.2464, 0.7822, 0.813], ["O", 0.2025, 0.9876, 0.7326], ["O", 0.8478, 0.8399, 0.7177], ["O", 0.9848, 0.3498, 0.8647], ["Sc", 0.6565, 0.1558, 0.6941], ["O", 0.2251, 0.1611, 0.7769], ["O", 0.3359, 0.6661, 0.6668], ["O", 0.7405, 0.5241, 0.8352], ["Sc", 0.0014, 0.8184, 0.9362], ["O", 0.315, 0.1521, 0.9611], ["O", 0.988, 0.1505, 0.7313], ["Hf", 0.3257, 0.5234, 0.9348], ["O", 0.6805, 0.9941, 0.9022], ["O", 0.4005, 0.9098, 0.7358], ["O", 0.1755, 0.4846, 0.7308], ["Sc", 0.5844, 0.0192, 0.8086], ["O", 0.5023, 0.6712, 0.9088], ["Hf", 0.3032, 0.5118, 0.6959], ["Sc", 0.5311, 0.8441, 0.7487], ["O", 0.7763, 0.2803, 0.9054], ["O", 0.9873, 0.4999, 0.9616], ["O", 0.8859, 0.804, 0.7816], ["O", 0.2059, 0.5216, 0.8985], ["O", 0.4894, 0.1728, 0.7177], ["O", 0.3282, 0.7004, 0.8486], ["Sc", 0.7696, 0.8551, 0.8135], ["O", 0.5948, 0.6659, 0.7889], ["O", 0.8138, 0.6457, 0.6669], ["O", 0.1714, 0.8411, 0.9617], ["O", 0.0039, 0.9908, 0.9621], ["O", 0.4419, 0.807, 0.7933], ["O", 0.3381, 0.1585, 0.667], ["Sc", 0.3774, 0.0538, 0.8614], ["O", 0.8452, 0.1627, 0.9637], ["O", 0.6986, 0.019, 0.7214], ["O", 0.8217, 0.1507, 0.6669], ["Hf", 0.0024, 0.4071, 0.8201], ["O", 0.9999, 0.3156, 0.7755], ["Sc", 0.3194, 0.276, 0.8178], ["O", 0.6911, 0.8423, 0.667], ["Hf", 0.5105, 0.8272, 0.8809], ["O", 0.6217, 0.1601, 0.7733], ["O", 0.0048, 0.015, 0.6656], ["O", 0.9875, 0.4968, 0.6668], ["Hf", 0.0059, 0.9875, 0.8721], ["O", 0.181, 0.3407, 0.9622], ["Hf", 0.6768, 0.6796, 0.6951], ["Sc", 0.9162, 0.6659, 0.8102], ["O", 0.3755, 0.007, 0.8025], ["O", 0.8255, 0.6571, 0.9612], ["Hf", 0.1726, 0.3423, 0.8728], ["O", 0.2022, 0.8653, 0.8508], ["O", 0.8145, 0.316, 0.7223], ["O", 0.3107, 0.3421, 0.9083], ["O", 0.0236, 0.1608, 0.8975], ["Hf", 0.7924, 0.1596, 0.8703], ["Sc", 0.151, 0.1638, 0.936], ["Sc", 0.6864, 0.1253, 0.9383], ["O", 0.324, 0.6623, 0.9633], ["Hf", 0.809, 0.1772, 0.7556], ["O", 0.1886, 0.5761, 0.7955], ["Sc", 0.0566, 0.5484, 0.758], ["Sc", 0.6646, 0.3447, 0.8102], ["O", 0.2003, 0.1426, 0.8539], ["O", 0.6513, 0.5039, 0.7185], ["O", 0.1524, 0.3409, 0.8261], ["O", 0.1722, 0.8373, 0.667], ["O", 0.5572, 0.0211, 0.8543], ["O", 0.3995, 0.4548, 0.8496]]}, "definitions": "The barrier for holes is the channel's valence edge less the insulator's, and that for electrons is the insulator's conduction edge less the channel's. By our own rule, the glass's valence edge passes over one filled level for every 20 anions, which in oxides usually puts it 0.2 to 0.7 eV under the highest, and with nitrogen can put it further. Its conduction edge passes over up to as many empty levels that are spread over fewer than ten atoms.", "run_times": ["r²SCAN and HSE06 on the channel's crystal (8 atoms): 8 s on 16 vCPUs (Intel Xeon).", "melt, quench and vibrations of the glass with PET-MAD, 6 runs (108 atoms): 1,511 to 1,806 s each on 4 vCPUs (AMD EPYC).", "r²SCAN relaxation of the glass in the DFT code, 6 runs (108 atoms): 99 to 429 s each on 16 vCPUs (AMD EPYC).", "levels of the glass in the DFT code, once with HSE06 and twice with dielectric-dependent PBE0, 6 runs (108 atoms): 391 to 631 s each on 16 vCPUs (AMD EPYC).", "melt and quench of the insulator on the channel with PET-MAD, 10 runs (280 atoms): 1,026 to 1,794 s each on 16 vCPUs (AMD EPYC, Intel Xeon).", "r²SCAN relaxation of the stack in the DFT code, 10 runs (376 atoms): 230 to 771 s each on 16 vCPUs (AMD EPYC, Intel Xeon)."]}